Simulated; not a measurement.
{"formula": "Sr2GeN2", "space_group": "P4_2/mbc", "property": "optical response and colour of a metal", "method": {"name": "r²SCAN", "program": "dft", "known_error": "In our tests on 21 metals, its reflectance near 633 nm missed the measured one by 4 percentage points in the median, but by 19 to 28 in copper, TiN and AuAl₂, and in an earlier test by 38 in VN."}, "notes": ["The spectrum is that of independent particles, without local fields or spin–orbit coupling. The free electrons' damping isn't calculated, but taken as 0.1 eV. The transitions between bands are smeared by 0.1 eV, and their lifetimes, which would smooth peaks and dips, are left out.", "A reflectance is a flat surface's at normal incidence, and the colour is that of its mirror reflection in daylight. They and ε are means over polarisations. The film is free-standing and has that mean ε, and the sunlight is AM1.5G. The sphere is far smaller than the wavelength, and a value for a range is a mean over photon energy."], "caution": "Some of these results are doubtful; see the notes after them.", "structure": {"cell": {"a": 11.768, "c": 5.387}, "sites": [["Sr", "8h", 0.0222, 0.3483, 0], ["Sr", "8h", 0.133, 0.919, 0], ["Ge", "8h", 0.2441, 0.6508, 0], ["N", "8h", 0.0989, 0.1337, 0], ["N", "8h", 0.1656, 0.5119, 0]], "relaxed_in": "r²SCAN", "starting_structure": "a measured one from the Crystallography Open Database"}, "values": {"unscreened_plasma_energy_of_free_electrons_eV": null, "polarisation_of_plasmon_and_onset": "none, as they are those of the mean ε", "lowest_plasmon_eV": null, "interband_onset_eV": null, "reflectance_percent": {"450 nm": 25, "550 nm": 21, "633 nm": 20, "650 nm": 20}, "permittivity_at_633_nm": {"ε1": 7.1, "ε2": 2.1}, "interband_ε2": {"0.5 eV": 21, "0.75 eV": 7.0, "1 eV": 2.4, "1.25 eV": 0.82, "1.5 eV": 0.7, "2 eV": 2.2, "3 eV": 4.5, "5 eV": 5.1}, "colour_CIELAB": {"L*": 53, "a*": 1, "b*": -6, "C*": 7}, "sunlight_absorbed_by_an_opaque_piece_percent": 73, "daylight_through_a_10_nm_film_percent": 73, "width_of_hyperbolic_range_eV": 0.52, "absorption_of_a_small_sphere_in_water_um2_per_um3": {"400 to 700 nm": 5.0, "700 to 1350 nm": 7.8}, "mean_interband_ε2_from_800_to_2500_nm": 4.7}, "ground_state": {"method": "r²SCAN", "program": "dft", "energy_above_hull_meV_per_atom": 0, "magnetic_order": "none"}, "notes_on_the_results": {"notes": ["In this method it is a semimetal, whose few free carriers depend on how the Fermi level is smeared. Their plasma energy comes out under 0.1 eV, which is too rough to count as a value, and the plasmon gets none either.", "Up to 8 eV, the mean ε₂ of the transitions between bands has local peaks of 26 at 0.4 eV, 6.9 at 3.5 eV and 6.3 at 5.8 eV. It is already over 1 at 0.3 eV, the lowest energy that is looked at, so no onset is given. But it falls under 1 higher up. Counting only energies below 5 eV, it stays there longest from 1.19 eV, and that stretch ends at 1.68 eV.", "At 633 nm, by axis, ε is 9.1 + 2.9i across c and 3.0 + 0.62i along c. Depending on the polarisation, it reflects 27% across c and 8% along c, a contrast of 19 points.", "Between 0.5 and 5 eV, a small sphere of it in water absorbs with its most prominent peak at 1.27 eV, where its cross-section for each volume is 24 μm² per μm³ and ε is −3.1 + 1.8i for the polarisation that absorbs most. By 5 eV that cross-section has risen further, to 37. The sphere's plasmon needs ε₁ near −3.5 and a small ε₂.", "From 0.87 eV to 1.39 eV the crystal is hyperbolic: ε₁ is negative for one polarisation and positive for another, and in both larger in size than ε₂. The loss matters least at 1.16 eV, where ε is 8.0 + 0.25i across c and −5.5 + 2.8i along c. Its lower end is set by the negative ε₁, and just beyond it ε is −13 + 14i along c. Its upper end is set by the negative ε₁, and just beyond it ε is −1.3 + 1.3i along c.", "The remaining notes are on the crystal's structure and ground state.", "The ground state's bands, in r²SCAN, touch or overlap only slightly, and that functional can close a real gap."]}, "run_times": {"this_property": ["r²SCAN single point with independent-particle optics (40 atoms, 80 k-points, 295 empty bands): 76 min on 16 vCPUs (AMD EPYC)."]}}